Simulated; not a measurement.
{"formula": "Hf5IrZn4", "space_group": "P4/mmm", "property": "optical response and colour of a metal", "method": {"name": "r²SCAN", "program": "dft", "known_error": "In our tests on 21 metals, its reflectance near 633 nm missed the measured one by 4 percentage points in the median, but by 19 to 28 in copper, TiN and AuAl₂, and in an earlier test by 38 in VN."}, "notes": ["The spectrum is that of independent particles, without local fields or spin–orbit coupling. The free electrons' damping isn't calculated, but taken as 0.1 eV. The transitions between bands are smeared by 0.1 eV, and their lifetimes, which would smooth peaks and dips, are left out.", "A reflectance is a flat surface's at normal incidence, and the colour is that of its mirror reflection in daylight. They and ε are means over polarisations. The film is free-standing and has that mean ε, and the sunlight is AM1.5G. The sphere is far smaller than the wavelength, and a value for a range is a mean over photon energy.", "The lowest plasmon is taken as the first energy at which ε₁ rises through zero with an ε₂ under 2, or under 5 if that zero is sharp. The strongest peak of energy loss can lie far higher. Over 8 eV ε₁ often grazes zero, so the plasmon can be many eV wide, and another zero could have counted. Its energy hasn't been tested against measurement."], "values": {"unscreened_plasma_energy_of_free_electrons_eV": 2.82, "least_unscreened_plasma_energy_over_polarisations_eV": 1.81, "polarisation_of_plasmon_and_onset": "across c", "lowest_plasmon_eV": 16.05, "interband_onset_eV": null, "reflectance_percent": {"450 nm": 53, "550 nm": 57, "633 nm": 57, "650 nm": 57}, "permittivity_at_633_nm": {"ε1": 2.8, "ε2": 27}, "interband_ε2": {"0.5 eV": 50, "0.75 eV": 33, "1 eV": 28, "1.25 eV": 24, "1.5 eV": 27, "2 eV": 27, "3 eV": 14, "5 eV": 9.7}, "colour_CIELAB": {"L*": 80, "a*": -1, "b*": 4, "C*": 4}, "sunlight_absorbed_by_an_opaque_piece_percent": 44, "daylight_through_a_10_nm_film_percent": 19, "width_of_hyperbolic_range_eV": 0.0, "absorption_of_a_small_sphere_in_water_um2_per_um3": {"400 to 700 nm": 14, "700 to 1350 nm": 4.2}, "mean_interband_ε2_from_800_to_2500_nm": 30}, "structure": {"cell": {"a": 3.307, "c": 16.094}, "sites": [["Hf", "1a", 0, 0, 0], ["Hf", "2g", 0, 0, 0.2009], ["Hf", "2g", 0, 0, 0.4026], ["Ir", "1d", 0.5, 0.5, 0.5], ["Zn", "2h", 0.5, 0.5, 0.1], ["Zn", "2h", 0.5, 0.5, 0.3003]], "relaxed_in": "r²SCAN", "starting_structure": "a calculated one from the Alexandria database"}, "ground_state": {"method": "r²SCAN", "program": "dft", "energy_above_hull_meV_per_atom": 45, "magnetic_order": "none"}, "notes_on_the_results": {"notes": ["The free electrons' plasma energy is 2.82 eV (3.2 across c and 1.8 along c). The plasmon is given for light polarised across c, where the crystal conducts best. That polarisation's ε₁ first rises through zero at 0.76 eV, but with an ε₂ of 34 that is too damped to count as a plasmon. The lowest zero that is sharp, or has little loss, is the plasmon at 16.05 eV.", "Up to 8 eV, the mean ε₂ of the transitions between bands has local peaks of 34 at 1.7 eV and 13 at 4.5 eV. For light polarised across c, the ε₂ of the transitions between bands is already over 1 at 0.3 eV, the lowest energy that is looked at, so no onset is given. A clear window, in which it stays under 1 just above the plasmon, is looked for only where the plasmon lies under 5 eV.", "The absorption of a small sphere of it in water has no strong, clear peak between 0.5 and 5 eV, but rises to 54 μm² per μm³ by 5 eV. The sphere's plasmon needs ε₁ near −3.5 and a small ε₂.", "From 0.40 eV to 0.75 eV, ε₁ is negative for one polarisation and positive for another, and that is the widest of several such stretches. But to count as hyperbolic it has to be larger in size than ε₂ in both, and no such range is 0.05 eV wide. Within that stretch it comes nearest at 0.56 eV, where ε is −23 + 46i across c and 9.3 + 52i along c."]}, "run_times": {"this_property": ["r²SCAN single point with independent-particle optics (10 atoms, 324 k-points, 162-point k-mesh for the optics, 183 bands, k·p interpolation between the k-points): 60 s on 4 vCPUs (AMD EPYC)."]}}